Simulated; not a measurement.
{"formula": "CsCaInBr6", "space_group": "P312", "property": "effective masses", "method": {"name": "r²SCAN+rVV10 without spin–orbit coupling or phonons, as the bare bands' conductivity masses, averaged over each edge's carriers at 300 K", "program": "The DFT code and BoltzTraP2 26.3.1", "known_error": "We have no test on bands as narrow as its holes', whose masses depend strongly on the functional, and whose real carriers often hop as small polarons, while in our tests the electrons' masses of 12 semiconductors were 8% off HSE06's."}, "notes": ["A carrier's mass is the harmonic mean over directions.", "The distance to the next band is the least at one k-point, among the states within 0.1 eV of the edge.", "Spin–orbit coupling on its heavy atoms can change the masses markedly.", "Coordinates of k are in the reciprocal axes of the conventional cell.", "The remaining notes are on the crystal's structure and ground state.", "The gap of a halide in r²SCAN+rVV10 is typically 25 to 35% too narrow, by our tests."], "caution": "Some of these results are doubtful; see the notes after them.", "structure": {"cell": {"a": 7.197, "c": 7.959}, "sites": [["Cs", "1a", 0, 0, 0], ["Ca", "1d", "1/3", "2/3", 0.5], ["In", "1f", "2/3", "1/3", 0.5], ["Br", "6l", 0.3762, 0.0197, 0.6992]], "relaxed_in": "r²SCAN+rVV10", "starting_structure": "a calculated one from the Alexandria database"}, "values": {"electron_mass_mₑ": 0.87, "electron_density_of_states_mass_mₑ": 0.8, "effective_density_of_conduction_states_at_300_K_per_cm3": 1.8e+19, "conduction_bottom_at": "Γ", "distance_to_the_next_conduction_band_eV": 2.59, "hole_mass_mₑ": 11, "hole_masses_by_direction_mₑ": {"in the ab plane": 8.4, "along c": 27}, "hole_density_of_states_mass_mₑ": 18, "effective_density_of_valence_states_at_300_K_per_cm3": 1.8e+21, "valence_top_at": "M", "distance_to_the_next_valence_band_eV": 0.0}, "ground_state": {"method": "r²SCAN+rVV10", "program": "dft", "energy_above_hull_meV_per_atom": 48, "magnetic_order": "none"}, "notes_on_the_results": {"notes": ["HSE06 puts the valence top near k = (0, 0, 0.33), so the holes' masses may differ from these."]}, "run_times": {"this_property": ["r²SCAN+rVV10 single point with band energies, 2 runs (9 atoms, 48 k-points): 6 s (bands at 1 k-point) and 18 s (bands at 33 k-points) on 4 vCPUs (AMD EPYC).", "r²SCAN+rVV10 single point with band energies, 4 runs (9 atoms, 48 k-points): from 11 s (bands at 135 k-points) to 31 s (bands at 320 k-points) on 16 vCPUs (Intel Xeon), summing to 84 s.", "BoltzTraP2, band interpolation and Boltzmann transport (9 atoms, 9 bands, 192 irreducible k-points): 7 s on 4 vCPUs (AMD EPYC).", "Together these used 24 vCPU-minutes."]}}